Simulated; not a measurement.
{"formula": "Y3MnPd12", "space_group": "P4/mmm", "property": "Bader charges", "method": {"name": "r²SCAN, with Bader's analysis of the density", "program": "our DFT code", "known_error": "In our tests on over 100 crystals, our DFT code's and VASP's mean charges of an element differed by 0.01 e in the median, and by about 0.3 e at most, in perchlorates, where our DFT code's match a calculation with all the electrons."}, "notes": ["Sites are numbered by element in the order of the structure's list, and are given only where an element's atoms differ by 0.05 e or more.", "A Bader charge is not an oxidation state: in a salt it's usually smaller, and in an alloy it also counts how the atoms share the space.", "Our own script averages the atoms' charges, and gives any maximum of the density on a bond between two like atoms of a non-metal or metalloid to those atoms.", "Electrons between the atoms, as in an electride, count as an atom's unless the density has a maximum there.", "The remaining notes are on the crystal's structure and ground state.", "r²SCAN can give a metal moments that are too large, or that the real one lacks, and can choose the wrong order."], "caution": "The crystal's structure or ground state is in some doubt; see the notes after the results.", "values": {"mean_charges_e": {"Y": 1.74, "Mn": 0.96, "Pd": -0.51}, "charges_of_unlike_sites_e": {"Pd1": -0.58, "Pd2": -0.28, "Pd3": -0.58, "Pd4": -0.57, "Pd5": -0.47}, "mean_basin_volumes_Å3": {"Y": 13.1, "Mn": 11.2, "Pd": 17.9}}, "structure": {"cell": {"a": 4.069, "c": 16.053}, "sites": [["Y", "1a", 0, 0, 0], ["Y", "2g", 0, 0, 0.2569], ["Mn", "1b", 0, 0, 0.5], ["Pd", "1c", 0.5, 0.5, 0], ["Pd", "1d", 0.5, 0.5, 0.5], ["Pd", "2h", 0.5, 0.5, 0.2563], ["Pd", "4i", 0, 0.5, 0.1282], ["Pd", "4i", 0, 0.5, 0.3852]], "relaxed_in": "r²SCAN", "starting_structure": "a calculated one from the Alexandria database"}, "ground_state": {"method": "r²SCAN", "program": "our DFT code", "energy_above_hull_meV_per_atom": 15, "magnetic_order": "antiferromagnetic", "kind_of_order_is_decided_in_this_method": false}, "notes_on_the_results": {"notes": ["The remaining notes are on the crystal's structure and ground state.", "The magnetic order is undecided, since the lowest states are too close to rank with confidence."]}, "run_times": {"this_property": ["Our DFT code, r²SCAN single point with Bader charges (32 atoms, 512 k-points, spin-polarised): 3.1 min on 16 vCPUs (AMD EPYC)."]}}